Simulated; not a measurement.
{"formula": "La3MgAlS7", "space_group": "P6_3", "property": "point defect", "of": {"defect": "Sc on Mg's site"}, "method": {"name": "r²SCAN supercell at one k-point, searched from several starting structures in PBEsol, corrected for its size, and set against HSE06's band edges", "program": "VASP 6.6.1, with our DFT code for the band edges and the permittivity, and pydefect 0.10.1 for the correction"}, "notes": ["Charges from +1 to −1 were calculated, in a supercell of 48 atoms whose images lie 10.3 Å apart. There, at one mean-value k-point, away from Γ, VASP relaxed eleven defect structures with PBEsol, and then, with r²SCAN, the best at each charge that the defect held. A relaxation stops, often at its first step in the second functional, once it is predicted to gain under 4 meV more in the first or 8 meV in the second, and that gain is counted. One that runs out of steps may have up to 50 meV left. The size correction (after Kumagai and Oba) uses a static permittivity of 15.4 to 20.0 by axis.", "Each charge's spin was chosen at a k-point that splits degenerate levels, and in PBEsol unless another came close there, so a higher one may be the true one. Only the nearest neighbours are listed, so longer bonds may be left out. HSE06 often makes so wide a gap too narrow, by a few tenths of an eV or, in the widest, by over 2 eV, so levels may lie further from one edge or both than is given, and one just inside the true gap may be missed. The edges' error also passes into the formation energies of charged states, and of those with a shallow or localised carrier.", "The remaining notes are on the crystal's structure and ground state.", "The gap in r²SCAN is typically 20 to 30% too narrow, by our tests."], "caution": "Some of these results are doubtful; see the notes after them.", "structure": {"cell": {"a": 10.251, "c": 6.116}, "sites": [["La", "6c", 0.1396, 0.376, 0], ["Mg", "2a", 0, 0, 0.2909], ["Al", "2b", "1/3", "2/3", 0.4201], ["S", "2b", "1/3", "2/3", 0.7834], ["S", "6c", 0.0886, 0.234, 0.5473], ["S", "6c", 0.1031, 0.5833, 0.2743]], "relaxed_in": "r²SCAN", "starting_structure": "a calculated one from the Materials Project"}, "values": {"host_band_gap_eV": 3.37, "stable_charges": [1, 0, -1], "transition_levels": [{"charges": "+1/0", "above_valence_band_eV": 2.67, "below_conduction_band_eV": 0.7, "kind": "electron localised at the defect"}, {"charges": "0/-1", "above_valence_band_eV": null, "below_conduction_band_eV": null}], "formation_energy_with_fermi_level_at_valence_band_top_eV": {"+1": -2.23, "0": 0.44, "-1": 3.8}, "formation_energy_with_fermi_level_in_mid_gap_eV": -0.54, "growth_for_these_energies": {"favours_the_defect": "most", "chemical_potentials_from_elements_at_0_K_eV": {"Sc": -2.22, "Mg": -1.23}, "in_equilibrium_with": ["elemental Al", "solid La₂S₃ from the Materials Project", "solid La₉Al₅S₂₁ from the Materials Project", "solid LaScS₃ from the Materials Project"]}, "unpaired_electrons": {"+1": 0, "0": 1, "-1": 2}, "capture_of_a_carrier": {"charge_before": 0, "captures": "hole", "zero_phonon_line_eV": 2.67, "relaxation_energy_eV": 0.39, "mean_phonon_energy_meV": 30, "huang_rhys_factor": 12.8, "classical_barrier_to_nonradiative_capture_eV": 3.35, "emission_peak_if_radiative_eV": 2.28, "emission_width_at_300_K_eV": 0.35}}, "ground_state": {"method": "r²SCAN", "program": "our DFT code", "energy_above_hull_meV_per_atom": 0, "magnetic_order": "none"}, "notes_on_the_results": {"notes": ["Aligned by the mean electrostatic potential, HSE06's valence-band top lies 0.37 eV below r²SCAN's, and its conduction-band bottom 0.20 eV above r²SCAN's, whose gap is 2.80 eV with the supercell's settings. Unless it is said below, a deep level stays put while those edges move, so its depth changes by that edge's shift.", "At the level (+1/0) the electron is localised on a single Sc (one with 6 S neighbours). Its energy is taken from the orbital that it fills, in the distorted cell with that orbital empty, since r²SCAN would spread it out, and moves with the conduction-band bottom from r²SCAN to HSE06. The level (0/−1) isn't settled, since if the localised electron comes out too deep, it comes out too near the conduction band. The crossing (+1/−1) doesn't depend on that, and lies 3.01 eV above the valence-band top.", "At a charge of +1, it has 6 S at 2.56 to 2.60 Å and 2 Mg at 3.10 to 3.12 Å, where Mg had 6 S at 2.57 to 2.62 Å and 2 Mg at 3.06 Å. At a charge of −1, with two unpaired electrons and 48% of the atoms' spin on one Sc, it has 6 S at 2.64 Å and 2 Mg at 3.07 to 3.13 Å, where Mg had 6 S at 2.57 to 2.62 Å and 2 Mg at 3.06 Å. At a charge of 0 the defect has the localised electron. 61% of its orbital is on one Sc, with 14% on one La nearby. The Sc's 6 bonds to S, of 2.56 to 2.60 Å, lengthen by between 0.01 and 0.06 Å. Farther out, one La at 3.86 Å moves most, by 0.12 Å.", "At a charge of 0 the defect can capture a hole from the valence-band top, which frees 2.67 eV. The atoms then move, by 2.2 amu^½ Å in mass-weighted distance, and give 0.39 eV to phonons, so the emission peaks at 2.28 eV. Of that relaxation, 0.18 eV is the correction for the cell's size, mostly for the ions' polarisation beyond it. The motion and its forces are only those within the cell. By the forces that set off that motion, the phonons' mean energy is 30 meV, and so the Huang–Rhys factor is 13. That makes the band 0.26 eV wide at half its height in the cold, and 0.35 eV at 300 K. The two states' parabolas cross 3.4 eV up, which is the classical barrier to capture without light. Any error in HSE06's gap passes into these energies. Stiff modes rule the phonons' mean energy, so the Huang–Rhys factor is a lower bound. In our tests in GaN, this method's emission peaks were 0.15 to 0.9 eV too low.", "Where Sc has a partly filled d or f shell, its levels are less sure, since r²SCAN misplaces such a shell. Much of the conduction-band bottom lies on La, whose 4f levels r²SCAN misplaces, so the defect's levels are less sure than usual.", "These numbers aren't settled, and are only for information. Counted from the valence-band top, the runs put the level (0/−1) at 3.35 eV.", "With the Fermi level less than 2.23 eV above the valence-band top its energy is below zero, so it would form until it had pushed the Fermi level back."], "on_the_method": {"known_error": "Twenty donors' levels were 0.15 eV from measured ones on average, but the seven deeper than 0.1 eV were 0.4 off and the worst 1.4; formation energies were 0.5 eV off for Schottky and Frenkel pairs, nearly all in halides, and a like calculation of neutral oxygen vacancies was 0.8 eV off."}}, "run_times": {"this_property": ["Our DFT code, r²SCAN single point (24 atoms, 36 k-points): 25 s on 4 vCPUs (Intel Xeon).", "Our DFT code, HSE06 single point with band energies (24 atoms, 36 k-points, bands at 1 k-point): 2.5 min on 32 vCPUs (Intel Xeon).", "Our DFT code, r²SCAN single point with band energies (24 atoms, 45 k-points, bands at 4 k-points): 27 s on 4 vCPUs (Intel Xeon).", "Our DFT code, r²SCAN DFPT Γ-point phonons, permittivity and Born charges with their ground state (24 atoms, 36 k-points, further k-points of its own for the field's response): 2.2 min on 16 vCPUs (AMD EPYC).", "pydefect, finite-size charge corrections, 17 runs: 1 to 3 s each on 4 vCPUs (AMD EPYC), summing to 35 s.", "Its runs, timed or not, include those on the perfect crystal, and any on an element, but not those behind its hull of competing phases."]}}